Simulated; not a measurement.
{"formula": "KNH2", "space_group": "P2_1/m", "property": "surface energy and band edges", "of": {"face": "(0 0 1)", "termination": "2 H, with N at 0.65 Å beneath it as cut"}, "method": {"name": "r²SCAN+rVV10 on a slab, with HSE06 for the band edges that are marked so", "program": "dft", "known_error": "In our tests on ten faces, ionisation energies were on average 0.4 eV off in HSE06 and 0.8 in r²SCAN, and up to 1.1 and 1.7 too low (MgO), and seven faces' affinities 0.3 and 0.4 eV off on average, and up to 0.9 and 1.2; the surface energy is untested."}, "notes": ["Layers, chains or molecules can stay where the learned potential left them, with forces under the limit, so the outer atoms' moves are unsure.", "The cut breaks only long contacts, 12.0 K–N (3.34 Å) per nm², for the two new faces together.", "The slab is bare and stoichiometric. A learned potential (PET-OMat) chose its cut and starting positions, from which r²SCAN+rVV10 relaxed it, with its middle held. A reconstruction may have been missed.", "The remaining notes are on the crystal's structure and ground state.", "The gap in r²SCAN+rVV10 is typically 20 to 30% too narrow, by our tests."], "caution": "The crystal's structure or ground state is in some doubt; see the notes after the results.", "values": {"surface_energy_J_per_m2": 0.17, "ionisation_energy_eV": 4.03, "electron_affinity_eV": 1.29, "ionisation_energy_hse06_eV": 4.62, "electron_affinity_hse06_eV": 0.94, "gap_at_face_eV": 2.74, "tensile_surface_stress_averaged_over_directions_N_per_m": 0.1, "outer_atoms_move_out_from_slab_middle_A": {"H": 0.01}}, "structure": {"cell": {"a": 4.508, "b": 3.71, "c": 6.1, "beta": 95.49}, "sites": [["K", "2e", 0.2229, 0.25, 0.3088], ["N", "2e", 0.275, 0.25, 0.7665], ["H", "4f", 0.3028, 0.0377, 0.874]], "relaxed_in": "r²SCAN+rVV10", "starting_structure": "a measured one from the Crystallography Open Database", "slab": {"atoms": 32, "thickness_A": 24.3, "surface_cell": {"a": 3.71, "b": 4.51, "gamma": 90.0}}}, "ground_state": {"method": "r²SCAN+rVV10", "program": "dft", "energy_above_hull_meV_per_atom": 0, "magnetic_order": "none"}, "notes_on_the_results": {"notes": ["The remaining notes are on the crystal's structure and ground state.", "Its volume ends 8% smaller than in the measured structure from which it began. The calculation leaves out thermal and zero-point expansion.", "Learned potentials relaxed some other structures of this formula and put them higher, and DFT didn't calculate them, so one may still be lower."]}, "run_times": {"this_property": ["The learned potential PET-OMat, first guess at the structure, which DFT may not use (8 atoms): 9 s on 4 vCPUs (AMD EPYC).", "The learned potential PET-OMat, screening and relaxations of candidate slabs, 3 runs (at most 128 atoms): from 2.3 min (1 face) to 5.0 min (12 faces) on 16 vCPUs (AMD EPYC), summing to 9.6 min.", "r²SCAN+rVV10 relaxation in a fixed cell, 6 runs (cell with vacuum): from 9 s (24 atoms, 20 k-points, 4 steps) to 16 s (56 atoms, 9 k-points, 4 steps) on 16 vCPUs, summing to 70 s.", "r²SCAN+rVV10 single point, 7 runs (cell with vacuum): from 4 s (24 atoms, 30 k-points) to 14 s (48 atoms, 16 k-points) on 16 vCPUs (AMD EPYC), summing to 58 s.", "r²SCAN+rVV10 single point, 5 runs: from 10 s (8 atoms, 120 k-points) to 23 s (32 atoms, 6 k-points, cell with vacuum) on 4 vCPUs (Intel Xeon), summing to 68 s.", "r²SCAN+rVV10 single point with band energies, 3 runs (cell with vacuum): from 9 s (32 atoms, 30 k-points, bands at 33 k-points) to 26 s (48 atoms, 16 k-points, bands at 29 k-points) on 16 vCPUs (AMD EPYC), summing to 56 s.", "r²SCAN+rVV10 single point with band energies, 2 runs (8 atoms, bands at 1 k-point): 7 s (80 k-points) and 8 s (90 k-points) on 4 vCPUs (Intel Xeon).", "HSE06 single point with band energies (8 atoms, 90 k-points, bands at 3 k-points): 9 s on 16 vCPUs (AMD EPYC).", "HSE06 single point, 3 runs (cell with vacuum): from 14 s (24 atoms, 12 k-points) to 25 s (40 atoms, 6 k-points) on 16 vCPUs (AMD EPYC), summing to 55 s.", "Together these used 3.8 vCPU-hours.", "These runs were for 3 cuts of its faces together."]}}